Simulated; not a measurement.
{"formula": "CsAuPuTe3", "space_group": "P2_1/m", "property": "effective masses", "method": {"name": "r²SCAN+rVV10 without spin–orbit coupling or phonons, as the bare bands' conductivity masses, averaged over each edge's carriers at 300 K", "program": "The DFT code and BoltzTraP2 26.3.1", "known_error": "We have no test on magnets or on bands as narrow as its electrons', whose masses depend strongly on the functional, and whose real carriers often hop as small polarons."}, "notes": ["A carrier's mass is the harmonic mean over directions.", "The distance to the next band is the least at one k-point, among the states within 0.1 eV of the edge.", "The moments are held in their order, which a real crystal may have lost at 300 K. Another order, even of nearly the same energy, can halve or double a heavy mass.", "In reality an actinide's 5f bands are much changed by spin–orbit coupling and by correlation, which are left out, so the figures for any edge that is made of them are only a rough guide.", "The remaining notes are on the crystal's structure and ground state.", "A partly filled 5f shell has several states in r²SCAN, and a calculation can end in one that is up to 0.1 eV per atom above the lowest, with another gap and another ranking of the magnetic orders. An order of the 5f electrons can distort a crystal far more here than it really does: in our tests it strained a cubic one by 3.5%.", "Spin–orbit coupling, which is left out, splits the 5f bands of plutonium, and may change the band gap markedly.", "Without spin–orbit coupling, a narrow gap in r²SCAN+rVV10 of a compound of Sb, Te, Hg or Tl can be too wide as well as too narrow.", "r²SCAN+rVV10 can choose the wrong magnetic order, or give one to a crystal that really has none."], "caution": "The crystal's structure or ground state is in some doubt; see the notes after the results.", "values": {"electron_mass_mₑ": 5.2, "electron_masses_by_direction_mₑ": {"along b": 2.5, "at 2° from a": 6.5, "at 2° from the normal to the ab plane": 45}, "electron_density_of_states_mass_mₑ": 5.8, "effective_density_of_conduction_states_at_300_K_per_cm3": 3.5e+20, "distance_to_the_next_conduction_band_of_its_spin_eV": 0.0, "hole_mass_mₑ": 2.0, "hole_masses_by_direction_mₑ": {"at 2° from a": 0.85, "along b": 3.9, "at 2° from the normal to the ab plane": 10}, "hole_density_of_states_mass_mₑ": 3.7, "effective_density_of_valence_states_at_300_K_per_cm3": 1.8e+20, "distance_to_the_next_valence_band_of_its_spin_eV": 0.0}, "structure": {"cell": {"a": 4.446, "b": 11.437, "c": 8.548, "beta": 104.63}, "sites": [["Cs", "2e", 0.2385, 0.25, 0.5004], ["Au", "2e", 0.5033, 0.25, 0.081], ["Pu", "2a", 0, 0, 0], ["Te", "2e", 0.9169, 0.25, 0.8743], ["Te", "4f", 0.3795, 0.5457, 0.7495]], "relaxed_in": "r²SCAN+rVV10", "starting_structure": "a calculated one from the Alexandria database"}, "ground_state": {"method": "r²SCAN+rVV10", "program": "dft", "energy_above_hull_meV_per_atom": 0, "magnetic_order": "antiferromagnetic"}, "notes_on_the_results": {"notes": ["The magnetic cell is twice as large as the crystal's primitive cell. That folds the bands, so the next band can be the same one, brought from another wavevector.", "The remaining notes are on the crystal's structure and ground state.", "The crystal's relaxation began in space group Cmcm with 12 atoms in the primitive cell, and didn't keep that symmetry.", "The ground state's moments on plutonium are the spins alone, without the orbital moments that spin–orbit coupling brings. The real moments on plutonium, and their order, may be quite different, or they may vanish."]}, "run_times": {"this_property": ["r²SCAN+rVV10 single point with band energies, 11 runs (24 atoms, 60 k-points, spin-polarised): from 6.7 min (bands at 168 k-points) to 25 min (bands at 24 k-points) on 16 vCPUs, summing to 2.4 h.", "BoltzTraP2, band interpolation and Boltzmann transport (24 atoms, 26 bands, 581 irreducible k-points): 13 s on 4 vCPUs (AMD EPYC).", "Together these used 39 vCPU-hours."]}}